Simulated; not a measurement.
{"formula": "FeSi", "space_group": "P2_13", "property": "the optical frequencies, with the atoms that move in each", "method": {"name": "lattice dynamics at Γ, starting from the crystal as relaxed in BEEF-vdW", "program": "VASP 6.6.1", "run_in": "BEEF-vdW", "as_run": ["VASP calculated the vibrations at Γ from displacements in BEEF-vdW, for the relaxed crystal."], "in_general": "The harmonic frequencies at the zone centre of the primitive cell are calculated in the ground state's own method and magnetic order, for a metal or an insulator. They leave out the longitudinal shift, anharmonicity and the rest of the zone, so they can't show that a crystal is stable. Against 15 or more crystals' measurements, r²SCAN's and HSE06's highest frequency was typically 2 or 3% off, more if soft. Our DFT code gives the force constants, or VASP the forces on displaced atoms, from which our own scripts take them. The scripts impose the crystal's symmetry and the acoustic sum rule, and find the modes."}, "notes": ["VASP calculated the vibrations at Γ from displacements in BEEF-vdW, for the relaxed crystal."], "values": {"lowest_optical_vibration_at_Γ_in_cm⁻¹": 211, "highest_vibration_at_Γ_without_the_longitudinal_shift_in_cm⁻¹": 466}, "structure": {"cell": {"a": 4.447}, "sites": [["Fe", "4a", 0.1132, 0.1132, 0.1132], ["Si", "4a", 0.4088, 0.4088, 0.4088]], "relaxed_in": "BEEF-vdW", "starting_structure": "a calculated one from the Materials Project"}, "notes_on_the_results": {"notes": ["Optical vibrations at Γ in cm⁻¹, each with the element that has the largest share of its kinetic energy: 211 (×2, 56% Fe), 237 (×3, 65% Fe), 243 (99% Fe), 298 (×3, 63% Fe), 343 (×2, 56% Si), 343 (×3, 50% Fe), 363 (×3, 63% Si), 404 (99% Si), 466 (×3, 81% Si). In a polar crystal these are the transverse frequencies.", "Each element's frequency in cm⁻¹, if one of its atoms moved in every primitive cell, all in step, with the other atoms held, as a root mean square over sites and directions: Fe 279 and Si 347. The root mean square of all the frequencies at Γ, with the three acoustic ones as zero, is 315 cm⁻¹."]}, "run_times": {"this_calculation": ["VASP, BEEF-vdW forces in one displaced cell for Γ phonons, 4 runs (8 atoms, 432 k-points): 3.3 to 4.3 min each on 16 vCPUs, summing to 15 min."]}}